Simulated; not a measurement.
{"title": "AlF₃ leaving (*F)₂(*O)₃AlF, on bare α-Al₂O₃(0001) (after 3 HF)", "sort": "desorption of a product", "process": "chemical etching, by neutral molecules or atoms in a vacuum, with no ions, light or solvent", "equation": "(*F)₂(*O)₃AlF → the surface without it + AlF₃(g)", "notation": "A star marks an atom that is bound to the rest of the solid, a dot a dangling bond, and (g) one molecule or atom in the gas.", "surface": "bare α-Al₂O₃(0001). The surface had already been through *Al + *O + HF(g) → *Al–F + *O–H. Then came *AlF + *O + HF(g) → *AlF–F + *O–H. Then came *AlF₂ + *O + HF(g) → *AlF₂–F + *O–H. Each earlier step gave the lowest such product that a search found, whatever its barrier.", "series": [{"series": "A surface atom desorbs with its end groups (the earlier steps: 3 × HF on one cation; what leaves with it: F₃)", "what_changes": "the surface and its site", "here": "bare α-Al₂O₃(0001); Al"}, {"series": "A surface atom desorbs with its end groups (the surface: bare α-Al₂O₃(0001); the earlier steps: 3 × HX on one Al; what leaves with it: X₃; the atom: Al)", "what_changes": "the halogen X", "here": "F"}], "method": {"slab": "The slab was cut from the bulk crystal, with 4 Al–O₃–Al layers, of which the lowest is held. Its back is bare and relaxed. For this record DFT relaxed all but the 35 held atoms of the slab's 146 (Al₅₆H₃O₈₄F₃), in a periodic cell of 12.58 by 12.58 Å at 120° (1.37 nm²) that is 22.5 Å high.", "dft": "Plane-wave PAW DFT, with a cutoff of 570 eV (around which the plane waves fade out), the Γ point alone, Gaussian smearing of 0.01 eV and a dipole correction. Each gas is one molecule in a box, at the same cutoff. Structures were converged on r²SCAN+rVV10's own forces, to 0.03 eV/Å unless a doubt says otherwise, by our optimiser, in which a learned potential only chooses the next point. Each energy is then a single point with a search for lower electronic states, magnetic ones included. The values in HSE06-D3(BJ), rev-vdW-DF2, RPBE and ωB97M-V are such single points on r²SCAN+rVV10's structures, and not those methods' own minima or saddles. RPBE has no dispersion term, so can put a state that dispersion binds, as it does a large adsorbed molecule, far too high.", "search": "Paths were searched with the potential PET-MAD (PET-MAD-S 1.6, learned from r²SCAN without spin), with D3(BJ) added. From 1 choice of reacting atoms it relaxed 97 poses with the bonds half made, tried to climb from 4 of them to saddles, and drove the bonds from 10 other starts, and found 13 paths, repeats included. 2 of the lowest paths were then tried in DFT. The record gives the lowest, preferring those without side reactions. Each saddle has a negative curvature in DFT, and was followed down on both sides. A lower path, or another reaction altogether, may exist. Beside those counts, a second search from 25 new starts, with another learned potential, offered DFT no further path. The lowest product was also sought by a second search, from new starts.", "zero_point_terms": "They are harmonic, from the vibrations of 19 atoms at and around the reacting bonds, with all the others held.", "warnings": "The optimiser's points go through the program's interface for dynamics, which can warn of a trajectory's energy whenever the search jumps to an unrelated structure. A real change of electronic state at a given structure shows against its single point, and is then listed as a doubt."}, "known_errors": ["This sort of step hasn't been checked against measurements. Where 17 saddles from the same search were set against experiments, mostly for small molecules on silicon and metals, r²SCAN+rVV10's energy from the gas was off by 0.38 eV on average (70% of their mean size), and too low in 16.", "In a random 44 steps with a whole barrier, a harder search from another seed moved that by a mean 0.04 eV (3%), and lowered no highest saddle by over 0.05 eV, but in two it found only a barrier 0.3 or 0.5 eV (5 or 48%) higher. Of eight with a partial or stray path, it lowered one by 1.05 eV (75% of those barriers' mean). Of 11 with no barrier, it gave a saddle in one. ", "Energies are electronic ones, extrapolated to no smearing, with no zero-point, thermal or entropy terms and no spin–orbit coupling. They hold for this slab and coverage, and the slab's size wasn't varied for this case.", "A surface that earlier steps prepared may not be in its lowest form. "], "doubts": ["Some of these results are doubtful; see the notes after them."], "reacting_bonds": {"mechanism_searched": "The reacting Al atom and its F₃ are drawn away from every atom that holds them. They may rest on others before they desorb.", "site_and_mechanism": "directly", "bonds_to_break": ["Al134–O118", "Al134–O125", "Al134–O132", "F141–Al138", "F145–Al139"]}, "outcome": "Two saddles were found on the path. The step's largest rise is from the surface before the step to the products apart. The group first moves to another site (O113–Al134 and Al136–F145 formed), so the saddles are those of that move, and not of its leaving.", "values": [{"quantity": "barrier, for a move to another site", "definition": "The energy of saddle 2 less that of the surface before the step. It's the path's largest rise from a minimum to a later saddle.", "eV": {"r²SCAN+rVV10": 3.84, "HSE06-D3(BJ)": 3.78, "rev-vdW-DF2": 3.56, "RPBE": 3.53, "ωB97M-V": 3.84}, "agreement": "The slab's 4 methods with dispersion span 0.28 eV, or 7% of r²SCAN+rVV10's value.", "zero_point_term_to_add_eV": {"r²SCAN+rVV10": -0.04}}, {"quantity": "reverse barrier, for a move to another site", "definition": "The energy of saddle 2 less that of the path's end. It's the largest such rise on the way back from the path's end.", "eV": {"r²SCAN+rVV10": 2.55, "HSE06-D3(BJ)": 2.55, "rev-vdW-DF2": 2.37, "RPBE": 2.42, "ωB97M-V": 2.55}, "agreement": "The slab's 4 methods with dispersion span 0.18 eV, or 7% of r²SCAN+rVV10's value.", "zero_point_term_to_add_eV": {"r²SCAN+rVV10": -0.04}}, {"quantity": "largest rise", "definition": "Each method's own largest rise from one state to a later one, between the reactants and the products, among the states that it calculated. In r²SCAN+rVV10 it's from the surface before the step to the products apart.", "eV": {"r²SCAN+rVV10": 6.06, "HSE06-D3(BJ)": 5.97, "rev-vdW-DF2": 5.51, "RPBE": 4.67, "ωB97M-V": 5.97}, "agreement": "The slab's 4 methods with dispersion span 0.55 eV, or 9% of r²SCAN+rVV10's value.", "zero_point_term_to_add_eV": {"r²SCAN+rVV10": -0.06}}, {"quantity": "reaction energy", "definition": "The energy of the products apart less that of the surface before the step. It's negative where the step releases energy. The surface after is the lowest of 2 relaxed forms.", "eV": {"r²SCAN+rVV10": 6.06, "HSE06-D3(BJ)": 5.97, "rev-vdW-DF2": 5.51, "RPBE": 4.67, "ωB97M-V": 5.97}, "agreement": "The slab's 4 methods with dispersion agree on the sign, and span 0.55 eV, or 9% of r²SCAN+rVV10's value. RPBE, without dispersion, has the same sign as r²SCAN+rVV10.", "zero_point_term_to_add_eV": {"r²SCAN+rVV10": -0.06}}, {"quantity": "reaction energy before anything leaves, for a move to another site", "definition": "The energy of the path's end less that of the surface before the step.", "eV": {"r²SCAN+rVV10": 1.28, "HSE06-D3(BJ)": 1.23, "rev-vdW-DF2": 1.19, "RPBE": 1.11, "ωB97M-V": 1.29}, "agreement": "The slab's 4 methods with dispersion agree on the sign, and span 0.10 eV, or 8% of r²SCAN+rVV10's value. RPBE, without dispersion, has the same sign as r²SCAN+rVV10.", "zero_point_term_to_add_eV": {"r²SCAN+rVV10": 0.0}}, {"quantity": "desorption energy of what leaves", "definition": "The energy of the products apart less that of the path's end. It includes the surface's relaxation afterwards, and no barrier to it was searched for.", "eV": {"r²SCAN+rVV10": 4.77, "HSE06-D3(BJ)": 4.74, "rev-vdW-DF2": 4.33, "RPBE": 3.56, "ωB97M-V": 4.68}, "agreement": "The slab's 4 methods with dispersion agree on the sign, and span 0.44 eV, or 9% of r²SCAN+rVV10's value. RPBE, without dispersion, has the same sign as r²SCAN+rVV10.", "zero_point_term_to_add_eV": {"r²SCAN+rVV10": -0.07}}], "notes": ["A separate search over sites and conformers found no product of this equation alone that lies more than 0.05 eV below this path's."], "states": {"about": "All of these are r²SCAN+rVV10's, unless a key names another method. An atom's number is its place in the cell, and a bonded neighbour is any atom within about 1.3 times the sum of the covalent radii, which at a saddle can be a mere contact. Energies count from the surface before the step, with any arriving gas far away. An imaginary wavenumber is from DFT's curvature along a direction that the optimiser's model gave, so its size is a lower limit. Stiff vibrations are the harmonic ones above 1300 cm⁻¹, of the atoms around the reacting bonds alone. A slab's gap and edges are those of the whole thin slab at its k-points, surface states and underside included, so they aren't the material's own. Where a molecule has no bound empty level, its LUMO is a state of its box. The dipole is the whole cell's, and is positive where its positive end is on top.", "in_order": [{"state": "the surface before the step", "is": "a minimum", "energy_eV": 0.0, "lengths_Å": {"Al134–O118": 1.94, "Al134–O125": 2.03, "Al134–O132": 1.82, "F141–Al138": 1.79, "F145–Al139": 1.77}, "stiff_vibrations_per_cm": [3586], "bonded_neighbours_Å": {"O118": "Al139 1.78, Al107 1.81, Al134 1.94, Al104 1.97", "O125": "Al138 1.78, Al111 1.80, Al104 1.96, Al134 2.03", "O132": "Al106 1.75, Al134 1.82, Al104 1.92", "Al134": "F143 1.67, F141 1.94, F145 1.99, O132 1.82, O118 1.94, O125 2.03", "Al138": "O117 1.72, O129 1.73, O125 1.78, F141 1.79", "Al139": "O130 1.72, O126 1.73, O118 1.78, F145 1.77", "F141": "Al138 1.79, Al134 1.94", "F145": "Al139 1.77, Al134 1.99"}, "bader_charges_e": {"O118": -1.73, "O125": -1.73, "O132": -1.7, "Al134": 2.62, "Al138": 2.59, "Al139": 2.59, "F141": -0.9, "F145": -0.9}, "gap_eV": {"r²SCAN+rVV10": 5.03, "HSE06-D3(BJ)": 5.91}, "band_edges_from_the_vacuum_eV": {"r²SCAN+rVV10": {"highest_filled": -7.28, "lowest_empty": -2.25}, "HSE06-D3(BJ)": {"highest_filled": -8.11, "lowest_empty": -2.21}}, "dipole_e_Å": -0.79}, {"state": "the path's start", "is": "a minimum", "energy_eV": 0.0, "lengths_Å": {"Al134–O118": 1.94, "Al134–O125": 2.03, "Al134–O132": 1.82, "F141–Al138": 1.79, "F145–Al139": 1.77}}, {"state": "saddle 1", "is": "a saddle", "energy_eV": 1.41, "lengths_Å": {"Al134–O118": 2.86, "Al134–O125": 2.66, "Al134–O132": 1.77, "F141–Al138": 1.78, "F145–Al139": 2.95}, "imaginary_wavenumber_per_cm": 69, "stiff_vibrations_per_cm": [3622], "bonded_neighbours_Å": {"O118": "Al139 1.69, Al107 1.77, Al104 1.87", "O125": "Al138 1.74, Al111 1.77, Al104 1.88", "O132": "Al134 1.77, Al106 1.77, Al104 1.91", "Al134": "F143 1.67, F145 1.68, F141 1.83, O132 1.77", "Al138": "O129 1.72, O117 1.73, O125 1.74, F141 1.78", "Al139": "O118 1.69, O130 1.70, O126 1.70", "F141": "Al138 1.78, Al134 1.83", "F145": "Al134 1.68"}, "bader_charges_e": {"O118": -1.71, "O125": -1.72, "O132": -1.71, "Al134": 2.61, "Al138": 2.59, "Al139": 2.56, "F141": -0.91, "F145": -0.89}, "gap_eV": {"r²SCAN+rVV10": 5.12, "HSE06-D3(BJ)": 5.99}, "dipole_e_Å": -0.78}, {"state": "intermediate 1", "is": "a minimum", "energy_eV": 1.29, "lengths_Å": {"Al134–O118": 3.16, "Al134–O125": 2.97, "Al134–O132": 1.74, "F141–Al138": 1.81, "F145–Al139": 3.86}}, {"state": "saddle 2", "is": "a saddle", "energy_eV": 3.84, "lengths_Å": {"Al134–O118": 3.71, "Al134–O125": 4.08, "Al134–O132": 1.94, "F141–Al138": 3.38, "F145–Al139": 5.18}, "imaginary_wavenumber_per_cm": 110, "stiff_vibrations_per_cm": [3132], "bonded_neighbours_Å": {"O118": "Al139 1.69, Al107 1.79, Al104 1.86", "O125": "Al138 1.69, Al111 1.82, Al104 1.88", "O132": "H146 1.00, Al106 1.85, Al134 1.94, Al104 2.04", "Al134": "F145 1.68, F141 1.70, F143 1.72, O132 1.94, O113 2.24", "Al138": "O117 1.69, O125 1.69, O129 1.69", "Al139": "O126 1.69, O130 1.69, O118 1.69", "F141": "Al134 1.70", "F145": "Al134 1.68"}, "bader_charges_e": {"O118": -1.71, "O125": -1.71, "O132": -1.55, "Al134": 2.62, "Al138": 2.56, "Al139": 2.55, "F141": -0.89, "F145": -0.87}, "gap_eV": {"r²SCAN+rVV10": 4.52, "HSE06-D3(BJ)": 5.4}, "dipole_e_Å": -0.95, "other_bonds_since_the_reactants": "O113–Al134 and O132–H146 formed, and O113–H146 parted"}, {"state": "the path's end", "is": "a minimum", "energy_eV": 1.28, "lengths_Å": {"Al134–O118": 5.45, "Al134–O125": 6.11, "Al134–O132": 3.69, "F141–Al138": 6.84, "F145–Al139": 5.56}, "stiff_vibrations_per_cm": [3628], "bonded_neighbours_Å": {"O118": "Al139 1.69, Al107 1.79, Al104 1.87", "O125": "Al138 1.69, Al111 1.81, Al104 1.89", "O132": "H146 0.97, Al106 1.77, Al104 1.89", "Al134": "F141 1.65, F143 1.69, F145 1.80, O113 1.74", "Al138": "O125 1.69, O129 1.69, O117 1.69", "Al139": "O126 1.68, O118 1.69, O130 1.69", "F141": "Al134 1.65", "F145": "Al134 1.80, Al136 1.82"}, "bader_charges_e": {"O118": -1.71, "O125": -1.71, "O132": -1.51, "Al134": 2.61, "Al138": 2.55, "Al139": 2.55, "F141": -0.88, "F145": -0.91}, "gap_eV": {"r²SCAN+rVV10": 5.19, "HSE06-D3(BJ)": 6.04}, "dipole_e_Å": -0.67, "other_bonds_since_the_reactants": "O113–Al134, O132–H146 and Al136–F145 formed, and O113–H146 parted"}, {"state": "the surface after the step", "is": "a minimum", "stiff_vibrations_per_cm": [3229], "bonded_neighbours_Å": {"O118": "Al139 1.69, Al107 1.79, Al104 1.86", "O125": "Al138 1.69, Al111 1.81, Al104 1.89", "O132": "H146 0.99, Al106 1.77, Al104 1.89", "Al138": "O129 1.68, O117 1.69, O125 1.69", "Al139": "O126 1.68, O118 1.69, O130 1.69"}, "bader_charges_e": {"O118": -1.71, "O125": -1.71, "O132": -1.52, "Al138": 2.55, "Al139": 2.55}, "gap_eV": {"r²SCAN+rVV10": 4.18, "HSE06-D3(BJ)": 5.04}, "band_edges_from_the_vacuum_eV": {"r²SCAN+rVV10": {"highest_filled": -5.79, "lowest_empty": -1.61}, "HSE06-D3(BJ)": {"highest_filled": -6.57, "lowest_empty": -1.54}}, "dipole_e_Å": -0.29, "other_bonds_since_the_reactants": "O132–H146 formed, and O113–H146 parted"}, {"state": "the leaving gas", "is": "a molecule of AlF₃", "bonded_neighbours_Å": {"Al134": "F145 1.63, F143 1.63, F141 1.63", "F141": "Al134 1.63", "F145": "Al134 1.63"}, "bader_charges_e": {"Al134": 2.6, "F141": -0.87, "F145": -0.87}, "homo_lumo_gap_eV": {"r²SCAN+rVV10": 8.18, "HSE06-D3(BJ)": 9.33}}]}, "structures": {"about": "Positions in Å of the reacting groups and the atoms that hold them, with the vacuum along +z. The minima and saddles are r²SCAN+rVV10's. The slab is periodic in its plane, so two bonded atoms may be printed a cell apart.", "the path's start": "Al104 -1.79 2.07 11.27; Al106 -0.10 0.07 11.78; Al107 -0.90 4.62 11.74; Al111 -4.50 1.58 11.72; O113 2.40 1.96 12.59; O117 -1.17 -1.10 12.58; O118 -2.04 3.50 12.59; O125 -2.96 1.19 12.58; O126 -3.85 5.69 12.66; O129 -3.93 -1.51 12.66; O130 -4.90 3.10 12.54; O132 -0.54 1.54 12.62; Al134 -1.71 2.11 13.89; Al136 -7.20 1.03 12.79; Al138 -2.66 -0.46 13.17; Al139 -3.63 4.05 13.18; F141 -2.18 0.39 14.68; F143 -0.68 2.72 15.06; F145 -3.23 3.14 14.64; H146 1.49 2.29 12.66", "saddle 1": "Al104 -1.81 2.07 11.43; Al106 -0.09 0.05 11.76; Al107 -0.89 4.62 11.74; Al111 -4.49 1.55 11.74; O113 2.42 1.97 12.59; O117 -1.17 -1.11 12.54; O118 -2.04 3.55 12.56; O125 -2.98 1.11 12.55; O126 -3.86 5.75 12.63; O129 -3.97 -1.56 12.64; O130 -4.89 3.07 12.62; O132 -0.50 1.50 12.70; Al134 -1.08 1.54 14.36; Al136 -7.20 1.03 12.80; Al138 -2.69 -0.51 13.11; Al139 -3.58 4.10 12.95; F141 -2.11 0.06 14.70; F143 0.30 1.21 15.24; F145 -2.03 2.74 15.05; H146 1.52 2.32 12.69", "saddle 2": "Al104 -1.80 2.10 11.44; Al106 -0.02 -0.02 11.70; Al107 -0.89 4.64 11.76; Al111 -4.49 1.55 11.76; O113 2.28 1.92 12.62; O117 -1.11 -1.07 12.62; O118 -2.01 3.53 12.61; O125 -2.92 1.14 12.60; O126 -3.87 5.76 12.61; O129 -3.96 -1.56 12.64; O130 -4.91 3.07 12.62; O132 -0.18 1.60 12.57; Al134 0.76 1.71 14.26; Al136 -7.21 1.03 12.84; Al138 -2.67 -0.50 12.92; Al139 -3.59 4.11 12.84; F141 -0.66 1.21 15.03; F143 1.79 0.44 14.79; F145 1.11 3.26 14.84; H146 0.60 2.10 12.19", "the path's end": "Al104 -1.81 2.10 11.48; Al106 -0.03 0.05 11.75; Al107 -0.89 4.63 11.77; Al111 -4.53 1.55 11.77; O113 2.53 1.96 12.68; O117 -1.13 -1.08 12.62; O118 -2.03 3.56 12.63; O125 -2.98 1.14 12.61; O126 -3.87 5.79 12.62; O129 -4.00 -1.59 12.64; O130 -4.91 3.08 12.62; O132 -0.40 1.55 12.62; Al134 2.82 1.80 14.40; Al136 -7.23 1.06 13.10; Al138 -2.71 -0.52 12.82; Al139 -3.60 4.14 12.81; F141 2.51 3.18 15.26; F143 1.97 0.45 14.94; F145 4.54 1.36 14.70; H146 0.29 2.22 12.69"}, "notes_on_the_results": {"doubts": ["By the path's end, O113–H146 parted too. The equation doesn't show that, and the energies include it."]}, "run_times": ["search for the lowest product with the learned potential PET-MAD and D3(BJ), 4 runs (142 to 146 atoms): 364 to 672 s each on 16 vCPUs (AMD EPYC, Intel Xeon).", "r²SCAN+rVV10 relaxation, with the learned potential PET-MAD choosing the steps, 15 runs (140 to 146 atoms): 32 to 249 s each on 16 vCPUs (AMD EPYC).", "r²SCAN+rVV10 single point, with a search for lower electronic states, 21 runs (140 to 146 atoms): 39 to 79 s each on 16 vCPUs (AMD EPYC, Intel Xeon).", "r²SCAN+rVV10 relaxation of a molecule in the DFT code, with the learned potential PET-MAD choosing the steps, 3 runs (2 to 4 atoms): 11 to 43 s each on 8 vCPUs (AMD EPYC).", "r²SCAN+rVV10 single point of a molecule in the DFT code, with a search for lower electronic states, 3 runs (2 to 4 atoms): 17 to 29 s each on 8 vCPUs (AMD EPYC).", "relaxations with the learned potential PET-MAD and D3(BJ) (146 atoms): 366 s on 8 vCPUs (AMD EPYC).", "search for the step's paths with the learned potential PET-MAD and D3(BJ) (146 atoms): 4,082 s on 16 vCPUs (AMD EPYC).", "starts for a second search with the learned potential PET-MAD and D3(BJ) (146 atoms): 307 s on 8 vCPUs (Intel Xeon).", "searches for saddles and their ends with a learned potential, and not DFT (146 atoms): 45 s on one shared H100.", "r²SCAN+rVV10 search for saddles and their ends in the DFT code, with the learned potential PET-MAD choosing the steps (146 atoms): 2,414 s on 16 vCPUs (AMD EPYC).", "first guesses at the step's saddles with the learned potential PET-MAD and D3(BJ) (146 atoms): 562 s on 16 vCPUs (AMD EPYC).", "relaxations with a learned potential, and not DFT (142 atoms): 13 s on one shared H100.", "checks of the proposed structures with the learned potential PET-MAD and D3(BJ) (146 atoms): 30 s on 8 vCPUs (Intel Xeon).", "rev-vdW-DF2 single point of a molecule in the DFT code, with a search for lower electronic states (4 atoms): 19 s on 8 vCPUs (AMD EPYC).", "RPBE single point of a molecule in the DFT code, with a search for lower electronic states (4 atoms): 21 s on 8 vCPUs (Intel Xeon).", "HSE06-D3(BJ) single point of a molecule in the DFT code, with a search for lower electronic states (4 atoms): 18 s on 8 vCPUs (AMD EPYC).", "ωB97M-V single point of a molecule in the DFT code, with a search for lower electronic states (4 atoms): 88 s on 8 vCPUs (Intel Xeon).", "rev-vdW-DF2 single point, with a search for lower electronic states (146 atoms): 45 s on 16 vCPUs (AMD EPYC).", "RPBE single point, with a search for lower electronic states (146 atoms): 36 s on 16 vCPUs (AMD EPYC).", "HSE06-D3(BJ) single point, with a search for lower electronic states (146 atoms): 14 s on one H200.", "ωB97M-V single point, with a search for lower electronic states (146 atoms): 25 s on one H100.", "rev-vdW-DF2 single points on 4 structures in the DFT code, with a search for lower electronic states (146 atoms): 170 s on 16 vCPUs (AMD EPYC).", "RPBE single points on 4 structures in the DFT code, with a search for lower electronic states (146 atoms): 126 s on 16 vCPUs (AMD EPYC).", "HSE06-D3(BJ) single points on 4 structures in the DFT code, with a search for lower electronic states (146 atoms): 55 s on one H100.", "ωB97M-V single points on 4 structures in the DFT code, with a search for lower electronic states (146 atoms): 96 s on one H100.", "r²SCAN+rVV10 force constants by finite differences in the DFT code, 5 runs (142 to 146 atoms): 1,557 to 2,015 s each on 16 vCPUs (AMD EPYC 9755, Intel Xeon 6975P-C, Intel Xeon Platinum 8488C).", "r²SCAN+rVV10 force constants by finite differences in the DFT code (4 atoms): 71 s on 8 vCPUs (AMD EPYC)."]}